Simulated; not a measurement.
{"formula": "SrTe2F11", "space_group": "Ibam", "property": "orbital make-up of the electronic states", "method": {"name": "r²SCAN, with Löwdin's projections of the states", "program": "our DFT code", "known_error": "In our tests on 61 crystals, our DFT code and VASP agreed within 0.05 eV on a centre and 1 point on a share nine times in ten, but another choice of orbitals often changes a share by 10 to 60% of itself, and typically moves a centre by 0.1 eV, or by 0.3 for an early metal's d and 0.7 for a metal's p."}, "notes": ["Our DFT code projects the states on free atoms' orbitals, made orthogonal by Löwdin's method, and our own script averages over energy, so counts and shares are approximate.", "A shell's centre is the mean energy of the middle 80% of its filled states, over all its element's atoms, and its marks are the means around their 10% and 90% points. Its count includes its share of the bonds, so a formally empty shell has one too.", "What a shell has below the lowest energy that is counted, as in the 2s bands of N, O and F, is left out, so its count can be short.", "Energies are from the valence-band top, and states are counted down to −12 eV, or −17 for Te 5s. A shell may have gaps between its marks, so its centre is a mean and needn't be a level. Weight in a distant band can pull a mark far out, and the centre too.", "The shares of the highest filled and the lowest empty state are means over any states that are degenerate with them. Those within 0.3 eV can differ, since a flatter band nearby can outweigh that state.", "The rest of the states lies in shells that aren't named, such as most elements' outer s, or in no orbital, as between the atoms. Most metals' empty p shells aren't projected on, so their neighbours' counts and shares take in part of that weight.", "The empty d shell of Sr is projected on for the shares, and not for the counts.", "The d shell of Sr is wide enough to take in part of the neighbours' states, so its weight in the filled states can be too high.", "These states are calculated without spin–orbit coupling, which would split Te 5p.", "The remaining notes are on the crystal's structure and ground state.", "r²SCAN can choose the wrong magnetic order, or give one to a crystal that really has none."], "caution": "The crystal's structure or ground state is in some doubt; see the notes after the results.", "values": {"filled_shells": {"Te 5s": {"electrons_per_atom": 1.5, "centre_eV": -8.42, "lower_mark_eV": -11.4, "upper_mark_eV": -0.4}, "Te 5p": {"electrons_per_atom": 1.3, "centre_eV": -6.27, "lower_mark_eV": -7.0, "upper_mark_eV": -2.4}, "F 2p": {"electrons_per_atom": 5.6, "centre_eV": -4.05, "lower_mark_eV": -6.5, "upper_mark_eV": -2.9}}, "shares_within_0.3_eV_of_the_valence_band_top_percent": {"F 2p": 59, "Te 5s": 31, "Te 5p": 5, "Sr 4d": 2, "the rest": 3}, "shares_within_0.3_eV_of_the_conduction_band_bottom_percent": {"F 2p": 60, "Te 5s": 31, "Te 5p": 3, "Sr 4d": 2, "the rest": 3}, "shares_of_the_highest_filled_state_percent": {"F 2p": 58, "Te 5s": 32, "Te 5p": 6, "Sr 4d": 2, "the rest": 2}, "shares_of_the_lowest_empty_state_percent": {"F 2p": 60, "Te 5s": 31, "Te 5p": 3, "Sr 4d": 2, "the rest": 4}}, "structure": {"cell": {"a": 8.895, "b": 10.086, "c": 10.804}, "sites": [["Sr", "4a", 0, 0, 0.25], ["Te", "8j", 0.1592, 0.3229, 0], ["F", "4d", 0.5, 0, 0], ["F", "8j", 0.1704, 0.7137, 0], ["F", "16k", 0.0944, 0.1955, 0.1319], ["F", "16k", 0.2239, 0.0789, 0.3749]], "relaxed_in": "r²SCAN", "starting_structure": "a calculated one from the Alexandria database"}, "ground_state": {"method": "r²SCAN", "program": "our DFT code", "energy_above_hull_meV_per_atom": 92, "magnetic_order": "antiferromagnetic"}, "notes_on_the_results": {"notes": ["The remaining notes are on the crystal's structure and ground state.", "Where a spin is spread over several atoms, as here, the gap in r²SCAN was typically about half of HSE06's in our tests.", "By the formula's charges, its Te has a partly filled s shell, so in the real crystal those ions may split into two valences, and have no moments. In our tests the lowest forms of BaBiO₃, SrBiO₃ and BiO₂ had two Bi sites and no moments."]}, "run_times": {"this_property": ["Our DFT code, r²SCAN single point with density of states, 2 runs (56 atoms, 36 k-points, 210-point k-mesh for the density of states, spin-polarised): 6.5 to 7.0 min each on 16 vCPUs (AMD EPYC).", "Of these, the runs added for the analysis of the shells (methods run: r²SCAN) used 1.9 vCPU-hours.", "Of these, the runs added for the analysis of the band edges (methods run: r²SCAN) used 1.7 vCPU-hours.", "A calculation may also rest on runs that weren't added for it."]}}